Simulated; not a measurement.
{"material": "amorphous SiO₂/largely crystalline HfO₂ with an oxide layer of Ce, at 10.9×10¹⁴ cations/cm²", "family": "thinner and thicker dipole layers between amorphous silica and largely crystalline hafnia", "design": {"dopant": "Ce", "codopant": null, "share": 50, "cations": 12}, "added_cations_1e14_per_cm2": {"Ce": 10.88}, "method": "Learned potentials made this structure. NEP89 quenched the two films, and PET-MAD relaxed them, and then, with every mass set to 25 u, melted the middle of the stack at 5000 K, held it at 3200 K for 4.5 ps, cooled it to 1400 K in 9 ps and then to 100 K, and relaxed it. r²SCAN at 500 eV (PAW, Γ point, dipole correction) then relaxed it for up to 12 steps, towards 0.12 eV/Å. Atoms tagged 0 stayed where the potentials put them, and those tagged 2 moved as one body. The undoped stacks' and crystalline oxides' values were calculated beforehand in the DFT code, with the same PAW files. A threshold shift is the vacuum step of a blank, which is the same stack with a layer of HfO₂, less this stack's. The blank's layer has as many cations as this one. What HSE06 adds to the blank is taken from a blank with eight. No cell was tested for whether bonds still join the silica to the hafnia.", "check_against_measurements": "At this dose the method failed its check. With La, Al and Y, mean shifts from the blank were 0.37 V off, where predicting no shift gives 0.29, though the three came out in the measured order. From the stack with no layer, which wasn't the check's zero, they were 0.20 V off. The measured values were interpolated or scaled from other doses, and the other elements and quantities are unchecked at this one. No measured shift was compared for Ce.", "limits": "There is no silicon channel, gate metal or fixed charge, and the layer was put at the interface by hand. The potentials have no explicit long-range electrostatics. PET-MAD's energies favour large dipoles more than r²SCAN's do, so it probably exaggerates differences between layers. The slab's free faces can set its gap. The melt's height is fixed by an assumed volume for each oxide, which the added thickness mostly repeats.", "note": "This is one small glass. Its step scatters from glass to glass by 0.6 to 1.2 V, depending on the layer, so only the mean of many is a prediction. A state's shares are as the DFT code divides it among the atoms, and another division would give other shares.", "zero_of_the_shifts": "The blank only adds HfO₂ to HfO₂, which should shift nothing, yet its vacuum step lies 0.41 ± 0.05 V from that of the stack with no layer, for an unknown cause. So the zero of these shifts is unsure by about that much, and those from the blank were mostly more negative than the measured ones.", "threshold_shift_of_all_cells_V": {"mean": -0.742, "standard_error": 0.063, "cells": 125, "mean_from_the_stack_with_no_layer": -0.341}, "r2SCAN": {"vacuum_step_hafnia_less_silica_eV": -1.429, "slab_gap_eV": 1.421, "highest_filled_state_shares": {"O": 0.93, "Si": 0.02, "Hf": 0.01, "Ce": 0.04}, "lowest_empty_state_shares": {"O": 0.04, "Si": 0.0, "Hf": 0.0, "Ce": 0.96}, "threshold_shift_V": 0.076, "largest_force_left_eV_per_angstrom": 0.091, "dopants": {"Ce": {"effective_coordination_number": 5.31, "oxygen_bond_angstrom": 2.248, "share_of_its_oxygens_on_Si": 0.59, "share_of_its_oxygens_on_Hf": 0.37}}, "Si_O_Si_bridges": 34, "oxygens_on_one_Si": 29, "O_O_bonds": 0}, "structure_from_the_learned_potentials": {"cell_angstrom": [10.5, 10.5, 31.0], "elements": "O O O O Si Si O Si Si Si Si O O Si O O O O Si O O O Si O O O Si Si O Si Si Si Si O O O O Si O O O Si O Si O O O O Si O O O O O O Si Si O Si O O O O O Si O O O O Si O O Hf O O O O O O O O O O O O O O Hf O Hf O Hf O O Hf O O O O O Hf Hf O Hf O O O O O Hf O Hf Hf Hf O Hf O Hf O Hf O O O O O O Hf Hf Hf O Hf O O O Hf Hf Hf O O O O Hf Hf O Ce Ce O Ce O Ce O O O O Ce O O O O O O O Ce O O O O Ce Ce O Ce O O Ce Ce O O O Ce O", "tags": "111001101011111101001001001001000101011101111011100000110100111010100101112111121122211222112212121121212222222112221212121211122212112121121112111111111111111111111111111111111111", "positions_angstrom": [[0.876, 6.691, 10.218], [8.558, 7.759, 20.268], [6.418, 4.796, 16.415], [1.158, 9.436, 7.246], [10.282, 9.322, 8.053], [6.446, 6.113, 17.372], [5.168, 4.574, 12.001], [3.871, 9.848, 6.561], [1.611, 6.067, 11.591], [7.702, 5.45, 6.512], [4.002, 0.105, 9.454], [4.233, 9.123, 13.047], [3.724, 1.392, 15.022], [9.906, 0.713, 14.66], [5.445, 1.126, 12.898], [2.836, 0.35, 10.509], [6.388, 6.367, 6.313], [1.705, 4.107, 17.278], [8.786, 3.986, 8.905], [4.925, 8.612, 6.391], [10.267, 4.574, 8.834], [4.45, 1.598, 8.882], [5.206, 7.167, 7.074], [9.023, 7.293, 15.436], [5.641, 7.363, 8.639], [8.546, 9.056, 5.473], [5.294, 1.3, 14.511], [4.771, 2.083, 7.369], [7.656, 3.997, 5.778], [0.985, 5.161, 9.601], [1.164, 9.407, 5.635], [3.706, 4.853, 7.969], [9.131, 0.048, 5.876], [4.641, 4.96, 9.349], [3.899, 6.18, 7.033], [8.308, 3.553, 10.347], [9.299, 10.493, 7.505], [2.074, 4.404, 15.722], [1.025, 0.737, 14.968], [2.426, 6.619, 18.212], [9.624, 7.906, 7.592], [1.771, 0.415, 11.719], [7.438, 8.581, 10.58], [8.274, 6.893, 14.01], [5.147, 9.594, 10.117], [0.422, 7.996, 5.226], [6.134, 10.494, 15.056], [7.084, 8.065, 14.013], [4.651, 5.603, 10.878], [3.931, 3.467, 7.137], [6.352, 2.299, 7.237], [4.395, 0.877, 6.326], [0.125, 0.099, 5.169], [2.744, 9.601, 5.376], [9.417, 9.881, 13.924], [2.238, 1.695, 14.399], [9.46, 7.758, 5.956], [5.513, 6.995, 11.051], [7.792, 2.586, 6.583], [8.871, 6.288, 5.736], [7.66, 5.373, 14.059], [1.718, 3.203, 14.678], [9.098, 7.192, 12.642], [8.246, 1.367, 5.593], [6.023, 8.132, 9.999], [8.867, 2.793, 7.794], [8.098, 0.349, 11.739], [2.251, 5.004, 8.668], [7.91, 5.144, 8.118], [4.504, 0.941, 18.793], [3.472, 9.816, 8.149], [10.366, 9.367, 9.646], [4.587, 4.251, 21.624], [6.193, 7.579, 16.699], [1.498, 9.454, 25.828], [8.506, 2.455, 22.132], [0.515, 9.462, 22.182], [1.212, 6.794, 12.917], [8.767, 4.287, 20.091], [6.74, 5.955, 25.831], [5.842, 0.524, 19.916], [5.545, 2.171, 18.217], [1.812, 7.703, 24.012], [9.556, 9.458, 25.779], [9.552, 5.963, 25.786], [0.514, 2.381, 21.798], [3.383, 7.965, 20.127], [5.593, 0.706, 25.4], [4.343, 4.213, 23.818], [8.185, 5.959, 24.309], [8.448, 9.499, 22.135], [9.893, 7.707, 21.748], [4.343, 0.706, 23.813], [7.068, 4.208, 24.015], [7.27, 9.371, 20.311], [7.067, 0.707, 24.015], [3.196, 5.991, 21.98], [4.299, 5.966, 25.776], [5.765, 5.958, 21.875], [0.493, 2.233, 18.587], [5.597, 4.207, 25.403], [4.729, 0.69, 21.79], [7.067, 7.708, 24.018], [9.937, 4.169, 21.749], [1.816, 0.706, 24.011], [9.595, 0.707, 23.825], [9.554, 2.457, 25.78], [6.742, 9.458, 25.831], [1.813, 4.21, 24.006], [2.931, 9.455, 24.295], [4.3, 9.458, 25.768], [1.849, 6.062, 20.168], [9.853, 0.691, 21.774], [0.35, 0.705, 25.406], [9.594, 4.21, 23.826], [5.592, 7.707, 25.404], [7.668, 6.011, 18.376], [0.351, 4.206, 25.407], [0.892, 4.174, 20.139], [0.348, 7.704, 25.409], [0.83, 0.451, 20.161], [1.497, 5.952, 25.829], [4.32, 6.573, 14.222], [1.497, 2.459, 25.822], [3.44, 0.51, 20.224], [0.481, 5.958, 21.812], [10.123, 4.038, 18.346], [2.933, 5.957, 24.298], [8.183, 9.457, 24.307], [4.3, 2.458, 25.767], [4.689, 7.689, 21.671], [6.741, 2.457, 25.827], [3.185, 2.007, 18.491], [5.815, 9.45, 21.885], [8.185, 2.457, 24.306], [1.99, 9.425, 20.765], [2.932, 2.459, 24.293], [0.845, 7.881, 20.246], [3.188, 2.465, 22.039], [9.595, 7.704, 23.825], [8.471, 5.925, 22.15], [7.309, 6.04, 20.395], [1.935, 2.364, 20.22], [4.342, 7.706, 23.815], [6.169, 9.655, 12.645], [2.716, 7.984, 13.936], [8.464, 2.662, 18.009], [5.422, 4.918, 14.125], [9.034, 0.82, 16.056], [0.533, 7.056, 16.872], [3.324, 4.249, 19.989], [10.336, 9.111, 17.345], [4.976, 5.973, 18.122], [2.379, 1.434, 12.82], [9.053, 2.107, 11.767], [7.719, 9.671, 18.133], [1.512, 5.854, 15.308], [3.294, 9.452, 22.267], [1.178, 4.519, 11.132], [4.362, 10.102, 17.904], [0.321, 1.049, 11.28], [3.2, 6.181, 11.362], [7.198, 2.515, 19.979], [3.726, 4.356, 15.743], [1.402, 9.452, 12.32], [5.72, 2.462, 21.736], [9.616, 4.435, 16.399], [9.678, 8.945, 11.605], [9.83, 0.452, 18.169], [8.608, 0.608, 20.136], [3.986, 8.014, 17.734], [6.046, 7.723, 20.037], [9.396, 2.138, 13.976], [4.158, 3.923, 17.885], [7.714, 9.141, 16.07], [0.046, 6.01, 18.632], [6.086, 2.685, 14.871], [6.023, 4.331, 20.009], [8.111, 3.26, 15.802], [2.525, 8.295, 16.105]]}, "structure_after_r2SCAN": {"cell_angstrom": [10.5, 10.5, 31.0], "elements": "O O O O Si Si O Si Si Si Si O O Si O O O O Si O O O Si O O O Si Si O Si Si Si Si O O O O Si O O O Si O Si O O O O Si O O O O O O Si Si O Si O O O O O Si O O O O Si O O Hf O O O O O O O O O O O O O O Hf O Hf O Hf O O Hf O O O O O Hf Hf O Hf O O O O O Hf O Hf Hf Hf O Hf O Hf O Hf O O O O O O Hf Hf Hf O Hf O O O Hf Hf Hf O O O O Hf Hf O Ce Ce O Ce O Ce O O O O Ce O O O O O O O Ce O O O O Ce Ce O Ce O O Ce Ce O O O Ce O", "tags": "111001101011111101001001001001000101011101111011100000110100111010100101112111121122211222112212121121212222222112221212121211122212112121121112111111111111111111111111111111111111", "positions_angstrom": [[0.977, 6.736, 10.203], [8.912, 8.068, 20.245], [6.673, 5.068, 16.424], [1.158, 9.436, 7.246], [10.282, 9.322, 8.053], [6.745, 6.411, 17.357], [5.336, 4.615, 12.002], [3.871, 9.848, 6.561], [1.679, 6.107, 11.589], [7.702, 5.45, 6.512], [3.988, 0.118, 9.444], [4.313, 9.392, 13.098], [4.024, 1.69, 14.884], [10.177, 1.015, 14.715], [5.765, 1.333, 12.808], [2.818, 0.414, 10.485], [6.388, 6.367, 6.313], [1.977, 4.389, 17.231], [8.786, 3.986, 8.905], [4.925, 8.612, 6.391], [10.258, 4.59, 8.889], [4.45, 1.598, 8.882], [5.206, 7.167, 7.074], [9.278, 7.517, 15.415], [5.641, 7.363, 8.639], [8.546, 9.056, 5.473], [5.61, 1.551, 14.411], [4.771, 2.083, 7.369], [7.656, 3.997, 5.778], [0.999, 5.189, 9.618], [1.164, 9.407, 5.635], [3.706, 4.853, 7.969], [9.131, 0.048, 5.876], [4.668, 4.943, 9.338], [3.899, 6.18, 7.033], [8.308, 3.527, 10.348], [9.299, 10.493, 7.505], [2.378, 4.696, 15.693], [1.297, 1.092, 15.015], [2.726, 6.881, 18.212], [9.624, 7.906, 7.592], [1.838, 0.568, 11.75], [7.409, 8.644, 10.596], [8.497, 7.081, 14.032], [5.114, 9.604, 10.13], [0.422, 7.996, 5.226], [6.415, 10.757, 15.013], [7.334, 8.263, 13.973], [4.721, 5.582, 10.862], [3.931, 3.467, 7.137], [6.352, 2.299, 7.237], [4.395, 0.877, 6.326], [0.125, 0.099, 5.169], [2.744, 9.601, 5.376], [9.666, 10.148, 14.066], [2.508, 1.986, 14.335], [9.46, 7.758, 5.956], [5.526, 7.009, 11.039], [7.792, 2.586, 6.583], [8.871, 6.288, 5.736], [7.895, 5.561, 14.106], [2.071, 3.529, 14.588], [9.293, 7.299, 12.637], [8.246, 1.367, 5.593], [6.014, 8.157, 9.991], [8.867, 2.793, 7.794], [8.241, 0.3, 11.798], [2.251, 5.004, 8.668], [7.91, 5.144, 8.118], [4.839, 1.231, 18.764], [3.472, 9.816, 8.149], [10.41, 9.399, 9.646], [4.953, 4.553, 21.613], [6.509, 7.86, 16.649], [1.864, 9.76, 25.81], [8.865, 2.758, 22.107], [0.88, 9.764, 22.175], [1.346, 6.928, 12.88], [9.105, 4.585, 20.079], [7.107, 6.261, 25.813], [6.164, 0.826, 19.896], [5.874, 2.467, 18.182], [2.179, 8.009, 23.994], [9.922, 9.764, 25.761], [9.918, 6.269, 25.768], [0.874, 2.67, 21.773], [3.746, 8.29, 20.082], [5.959, 1.012, 25.382], [4.709, 4.519, 23.8], [8.551, 6.265, 24.291], [8.813, 9.802, 22.109], [10.245, 8.009, 21.729], [4.709, 1.012, 23.796], [7.434, 4.514, 23.998], [7.608, 9.672, 20.305], [7.434, 1.013, 23.997], [3.553, 6.309, 21.946], [4.665, 6.272, 25.759], [6.12, 6.265, 21.866], [0.794, 2.516, 18.582], [5.963, 4.513, 25.385], [5.063, 0.994, 21.77], [7.433, 8.013, 24.0], [10.282, 4.466, 21.731], [2.182, 1.012, 23.993], [9.961, 1.013, 23.807], [9.921, 2.763, 25.762], [7.108, 9.763, 25.813], [2.179, 4.516, 23.988], [3.297, 9.761, 24.277], [4.666, 9.764, 25.75], [2.201, 6.347, 20.184], [10.203, 0.988, 21.759], [0.716, 1.011, 25.388], [9.96, 4.516, 23.808], [5.958, 8.012, 25.386], [7.98, 6.313, 18.344], [0.717, 4.512, 25.389], [1.234, 4.466, 20.117], [0.714, 8.01, 25.392], [1.155, 0.718, 20.119], [1.863, 6.258, 25.812], [4.527, 6.839, 14.131], [1.864, 2.765, 25.805], [3.77, 0.815, 20.202], [0.837, 6.256, 21.794], [10.44, 4.323, 18.33], [3.299, 6.263, 24.28], [8.549, 9.763, 24.29], [4.666, 2.764, 25.75], [5.041, 8.004, 21.646], [7.108, 2.763, 25.809], [3.516, 2.303, 18.464], [6.175, 9.765, 21.873], [8.551, 2.763, 24.288], [2.336, 9.721, 20.757], [3.298, 2.764, 24.275], [1.198, 8.179, 20.226], [3.543, 2.756, 22.017], [9.961, 8.01, 23.807], [8.831, 6.233, 22.124], [7.655, 6.344, 20.38], [2.277, 2.66, 20.206], [4.708, 8.012, 23.798], [6.26, 9.745, 12.579], [2.83, 8.141, 13.93], [8.761, 3.01, 17.992], [5.636, 5.162, 14.082], [9.312, 1.19, 16.105], [0.774, 7.321, 16.888], [3.662, 4.532, 19.988], [10.519, 9.387, 17.194], [5.297, 6.289, 18.139], [2.508, 1.64, 12.763], [9.02, 2.162, 11.837], [8.047, 9.994, 18.13], [1.829, 6.153, 15.28], [3.656, 9.755, 22.245], [1.161, 4.575, 11.166], [4.677, 10.398, 17.867], [0.347, 1.145, 11.362], [3.27, 6.083, 11.387], [7.534, 2.815, 19.968], [4.028, 4.674, 15.743], [1.507, 9.616, 12.392], [6.071, 2.762, 21.723], [9.916, 4.761, 16.402], [9.832, 9.065, 11.643], [10.14, 0.718, 18.187], [8.942, 0.921, 20.124], [4.251, 8.294, 17.684], [6.404, 8.024, 20.037], [9.648, 2.397, 13.957], [4.493, 4.231, 17.893], [8.046, 9.435, 16.034], [0.334, 6.297, 18.642], [6.395, 2.949, 14.776], [6.353, 4.638, 19.995], [8.371, 3.577, 15.845], [2.736, 8.565, 16.124]]}, "run_times": ["melt and quench of 2 cells with the learned potential PET-MAD, 64 runs (180 atoms): 2,544 to 5,465 s each on 4 vCPUs (AMD EPYC, Intel Xeon).", "r²SCAN relaxation, 127 runs (180 atoms): 558 to 12,392 s each on 16 vCPUs (AMD EPYC, Intel Xeon).", "HSE06 single point, 4 runs (180 atoms): 775 to 987 s each on 16 vCPUs (AMD EPYC, Intel Xeon)."]}